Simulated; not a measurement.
{"formula": "Ca6Pt2Ag", "space_group": "Immm", "property": "Bader charges", "method": {"name": "r²SCAN, with Bader's analysis of the density", "program": "our DFT code", "known_error": "In our tests on over 100 crystals, our DFT code's and VASP's mean charges of an element differed by 0.01 e in the median, and by about 0.3 e at most, in perchlorates, where our DFT code's match a calculation with all the electrons."}, "notes": ["Sites are numbered by element in the order of the structure's list, and are given only where an element's atoms differ by 0.05 e or more.", "A Bader charge is not an oxidation state: in a salt it's usually smaller, and in an alloy it also counts how the atoms share the space.", "Our own script averages the atoms' charges, and gives any maximum of the density on a bond between two like atoms of a non-metal or metalloid to those atoms.", "Electrons between the atoms, as in an electride, count as an atom's unless the density has a maximum there.", "The values leave out spin–orbit coupling."], "structure": {"cell": {"a": 9.556, "b": 9.865, "c": 10.903}, "sites": [["Ca", "8l", 0, 0.3032, 0.2448], ["Ca", "8m", 0.1771, 0, 0.1553], ["Ca", "8n", 0.2883, 0.326, 0], ["Pt", "4g", 0, 0.1988, 0], ["Pt", "4i", 0, 0, 0.3679], ["Ag", "2b", 0, 0.5, 0.5], ["Ag", "2d", 0.5, 0, 0.5]], "relaxed_in": "r²SCAN", "starting_structure": "a calculated one from the Alexandria database"}, "values": {"mean_charges_e": {"Ca": 1.16, "Pt": -2.47, "Ag": -2.0}, "charges_of_unlike_sites_e": {"Ca1": 1.0, "Ca2": 1.21, "Ca3": 1.26, "Pt1": -2.51, "Pt2": -2.43, "Ag1": -2.64, "Ag2": -1.35}, "mean_basin_volumes_Å3": {"Ca": 19.1, "Pt": 45.1, "Ag": 52.0}}, "ground_state": {"method": "r²SCAN", "program": "our DFT code", "energy_above_hull_meV_per_atom": 48, "magnetic_order": "none"}, "run_times": {"this_property": ["Our DFT code, r²SCAN single point with Bader charges (18 atoms, 192 k-points): 36 s on 16 vCPUs (Intel Xeon)."]}}